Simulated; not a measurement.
{"formula": "RuIr3O8", "space_group": "Immm", "property": "dilute substitutional solute", "of": {"solute": "Si"}, "method": {"name": "r²SCAN supercell, relaxed in a fixed cell and corrected for its strain", "program": "dft", "known_error": "In pure non-magnetic metals, plain r²SCAN missed 22 measured heats of solution by 0.13 eV on average and up to 0.5, 32 changes of volume by 0.6 Å³ and up to 3.8, with transition metals' the worst, and 18 bindings with a vacancy by 0.07 eV and up to 0.2, and all three heats at saturation were 0.3 to 0.7 eV too high; no compound was checked; no magnet was checked in this functional."}, "notes": ["One atom of Si took the place of one of Ru or Ir or O in a ferromagnetic supercell of 96 atoms that repeats every 11.0 Å, and the atoms were relaxed in the fixed cell. Each of six unlike sites was calculated.", "No site between the atoms was calculated. Each relaxation kept its starting symmetry, so a lower form with less would have been missed. Zero-point motion and the entropy of vibrations are left out.", "An element's sites are numbered in the order in which the structure lists them.", "The values leave out spin–orbit coupling.", "The remaining notes are on the crystal's structure and ground state.", "Without a U, r²SCAN can turn an insulating oxide or halide with moments into a metal.", "The magnetic orders were compared without spin–orbit coupling, which is strong on Ru, and can change which is lowest.", "r²SCAN can give a metal moments that are too large, or that the real one lacks, and can choose the wrong order."], "values": {"replaces": "Ru", "heat_of_solution_from_its_element_eV": -5.41, "chemical_potential_of_the_replaced_atom_for_that_heat_from_its_element_eV": -1.47, "heat_of_solution_at_saturation_eV": 1.46, "change_of_volume_Å3_per_solute_atom": -8.0}, "structure": {"cell": {"a": 6.301, "b": 6.342, "c": 6.346}, "sites": [["Ru", "2a", 0, 0, 0], ["Ir", "2b", 0, 0.5, 0.5], ["Ir", "4f", 0.2509, 0.5, 0], ["O", "4i", 0, 0, 0.3077], ["O", "4j", 0.5, 0, 0.3081], ["O", "8n", 0.2493, 0.1918, 0]], "relaxed_in": "r²SCAN", "starting_structure": "an ordered model of a disordered alloy, made by putting other elements into a structure from the Materials Project or the Crystallography Open Database and relaxing it with the learned potential PET-OMat"}, "ground_state": {"method": "r²SCAN", "program": "dft", "energy_above_hull_meV_per_atom": 0, "magnetic_order": "ferromagnetic"}, "notes_on_the_results": {"notes": ["Its heat of solution on Ru is −5.41 eV, counted from Si (space group Fd-3m), so dissolving it gives off heat. That is for the growth of the host that favours the solute most, with a chemical potential, counted from the element at 0 K, of −1.47 eV for Ru, in equilibrium with O₂ gas at 1000 K and 1 bar and solid IrO₂ from the Materials Project. It would be −5.37 eV on Ir2, −5.34 eV on Ir1, 2.98 eV on O2, 3.75 eV on O1 and 3.79 eV on O3, in the growth that favours each. So those differences aren't site preferences. In a growth in which the host is poorest in Ru, the Si prefers the site of Ru to that of Ir2 by 0.04 eV. In a growth in which the host is poorest in Ir, the Si prefers the site of Ru to that of Ir2 by 0.02 eV. In a growth in which the host is poorest in O, the Si prefers the site of Ru to that of Ir2 by 0.02 eV. At saturation the heat on Ru is 1.46 eV, with chemical potentials, counted from the elements at 0 K, of −6.22 eV for Si and −0.82 eV for Ru, in equilibrium with solid IrO₂ from the Materials Project and solid SiO₂ from the Materials Project. The higher that is, the less dissolves.", "Relaxing moves the nearest atoms: 6 O by 0.14 Å inwards on average. By the cell's stress and the host's bulk modulus, each atom of Si would shrink the crystal by 8.0 Å³, or 76% of a mean atom's volume. For the fixed cell's strain, 0.04 eV has been taken off its energy there. For so large a misfit, larger cells changed the heats by up to 0.2 eV in our tests. The Si has next to no moment. It changes the crystal's net moment by −0.56 μB."]}, "run_times": {"this_property": ["Choice of a supercell: 3 s on 16 vCPUs (AMD EPYC).", "r²SCAN single point, 5 runs (spin-polarised): from 22 s (12 atoms, 1,536 k-points) to 7.6 min (96 atoms, 192 k-points) on 16 vCPUs (AMD EPYC), summing to 16 min.", "r²SCAN single point, 4 runs (96 atoms, 192 k-points, spin-polarised): 7.5 to 13 min each on 32 vCPUs (AMD EPYC), summing to 37 min.", "r²SCAN relaxation in a fixed cell, 12 runs (96 atoms, 3×3×3 k-mesh, spin-polarised): from 2.2 min (4 steps) to 6.8 min (6 steps) on 16 vCPUs (AMD EPYC), summing to 50 min.", "Together these used 37 vCPU-hours.", "Its runs, timed or not, include those on the perfect crystal, but not any shared ones behind its elements' energies and its competing phases."]}}